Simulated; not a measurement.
{"material": "amorphous Y₀.₈Zr₀.₂O₁.₆ on Si", "family": "amorphous insulators on silicon, germanium and other cubic channels", "design": {"channel": "Si", "host": "Y", "guest": "Zr", "share": 0.2, "nitrogen": 0}, "what": "one cell of amorphous Y₀.₈Zr₀.₂O₁.₆", "formula": "Y32Zr8O64", "method": "Quenched from the melt with the learned potential PET-MAD, which also gave the vibrations, and relaxed with its cell in r²SCAN (our DFT code). The gap with vibrations is from one snapshot, so its difference from the gap at rest is noisy. A gap is at Γ. It passes over one filled level for every 20 anions, and up to as many empty ones that are spread over fewer than ten atoms. The optical permittivity is from r²SCAN in VASP.", "check_against_measurements": {"summary": "This method failed its check, against internal photoemission from one group on 12 channels and photoemission from seven groups on silicon. Between channels, a change in the insulator's conduction edge over the channel's valence edge was 0.68 eV off (root mean square), where 0.5 was allowed and predicting no change gives 0.70. A change of insulator was 0.69 eV off for electrons, against 0.64, and 0.87 for holes, against 0.92. Without silica, both were about twice as far off as predicting no change. Against internal photoemission, the conduction edges of insulators other than silica lay 0.5 eV too low on silicon, on average, and 0.5 eV too high on germanium. Barriers for holes were 0.7 eV too high on average, and Al₂O₃'s and HfO₂'s on silicon 0.9 to 2.3 eV too high. Nine of the alloy channels weren't compared, SiGe among them. The channel's gap, which the barrier for electrons subtracts, is unchecked, as are the density, the permittivity and the bonds.", "properties": {}}, "caveats": ["By our own rule, a cell is partly crystallised if its cations' strongest Bragg peak is over half a perfect crystal's. Glassy ones have 0.15 to 0.4 of it, and some lie between.", "The hybrid's gaps of these glasses can miss those of real films by about 2 eV either way. Silica's is 9.9 eV against a measured 8.9 (Afanas'ev and Stesmans, 2000)."], "quench_ps": 14.1, "partly_crystallised": false, "density_g_cm3": 4.928, "optical_permittivity_zz": 3.832, "gap_ev": {"r2scan": 4.046, "hse06": 5.035, "dielectric_dependent_pbe0": 5.867, "dielectric_dependent_pbe0_with_vibrations": 5.492}, "cations": {"Y": {"anions_around": 6.062, "median_bond_angstrom": 2.272}, "Zr": {"anions_around": 6.0, "median_bond_angstrom": 2.106}}, "largest_force_left_ev_angstrom": 0.048, "structure_from_learned_potential": {"lattice_angstrom": [[11.618, 0.0, 0.0], [0.0, 11.618, 0.0], [0.0, 0.0, 11.618]], "sites_fractional": [["Y", 0.2073, 0.0087, 0.1363], ["O", 0.8926, 0.6373, 0.2901], ["O", 0.5521, 0.9951, 0.3896], ["Y", 0.718, 0.9348, 0.8613], ["Zr", 0.9936, 0.5524, 0.4046], ["O", 0.8332, 0.4503, 0.4386], ["O", 0.2577, 0.8425, 0.0772], ["Zr", 0.0748, 0.4001, 0.8946], ["O", 0.4514, 0.2937, 0.1339], ["O", 0.1187, 0.5602, 0.8385], ["O", 0.3221, 0.0343, 0.5653], ["Zr", 0.3276, 0.393, 0.7191], ["O", 0.4102, 0.5396, 0.4495], ["O", 0.3292, 0.7088, 0.9055], ["Y", 0.8576, 0.302, 0.31], ["Y", 0.4863, 0.1472, 0.6275], ["Zr", 0.1929, 0.9245, 0.6502], ["O", 0.7783, 0.8907, 0.0398], ["Y", 0.3912, 0.8797, 0.9482], ["Y", 0.2047, 0.7179, 0.2255], ["O", 0.3247, 0.0479, 0.2922], ["Y", 0.1473, 0.742, 0.9262], ["Y", 0.5109, 0.1435, 0.2767], ["O", 0.3634, 0.0605, 0.0084], ["O", 0.117, 0.0729, 0.7326], ["O", 0.6564, 0.2687, 0.3003], ["O", 0.4198, 0.4468, 0.8557], ["Y", 0.2403, 0.4515, 0.4509], ["O", 0.8167, 0.9893, 0.5152], ["O", 0.7562, 0.3097, 0.757], ["O", 0.5341, 0.7565, 0.5253], ["O", 0.0699, 0.6702, 0.0941], ["Y", 0.263, 0.1733, 0.4238], ["Y", 0.4691, 0.6215, 0.2752], ["O", 0.1552, 0.6006, 0.3723], ["Zr", 0.391, 0.665, 0.5724], ["O", 0.477, 0.356, 0.6368], ["O", 0.6716, 0.5183, 0.5868], ["Y", 0.6229, 0.4003, 0.1485], ["Y", 0.2807, 0.3891, 0.1486], ["O", 0.5988, 0.085, 0.1145], ["Y", 0.6941, 0.8813, 0.4061], ["Y", 0.7325, 0.6063, 0.3929], ["Y", 0.4815, 0.6151, 0.9135], ["Zr", 0.6501, 0.6767, 0.6574], ["O", 0.0823, 0.8995, 0.2455], ["Y", 0.6682, 0.7474, 0.1012], ["O", 0.4498, 0.224, 0.44], ["O", 0.3618, 0.7683, 0.315], ["Y", 0.2575, 0.1233, 0.8581], ["Y", 0.3899, 0.9109, 0.4235], ["Y", 0.8174, 0.2945, 0.9368], ["Y", 0.5725, 0.3634, 0.4608], ["O", 0.9145, 0.4619, 0.9446], ["O", 0.9062, 0.1335, 0.2594], ["O", 0.8265, 0.6588, 0.0591], ["O", 0.6297, 0.3292, 0.9621], ["O", 0.8101, 0.372, 0.1372], ["O", 0.6326, 0.7373, 0.2862], ["O", 0.9879, 0.6774, 0.5372], ["O", 0.2612, 0.5425, 0.6375], ["O", 0.918, 0.5561, 0.7219], ["O", 0.6535, 0.2144, 0.5588], ["O", 0.0881, 0.776, 0.7309], ["O", 0.1176, 0.4031, 0.0554], ["O", 0.8953, 0.232, 0.5813], ["O", 0.3171, 0.563, 0.1824], ["Y", 0.9527, 0.5143, 0.1285], ["O", 0.0558, 0.9224, 0.5442], ["O", 0.9817, 0.2633, 0.8316], ["Zr", 0.0787, 0.604, 0.6669], ["Zr", 0.7751, 0.1158, 0.633], ["O", 0.8631, 0.9952, 0.7491], ["O", 0.7645, 0.7721, 0.7625], ["O", 0.2499, 0.3008, 0.5762], ["O", 0.4846, 0.6472, 0.7142], ["O", 0.5681, 0.8075, 0.9443], ["O", 0.2816, 0.9353, 0.8071], ["O", 0.8234, 0.1094, 0.9678], ["O", 0.2543, 0.3279, 0.3155], ["O", 0.2022, 0.3099, 0.8044], ["O", 0.0852, 0.1463, 0.4587], ["Y", 0.847, 0.4122, 0.6224], ["Y", 0.7793, 0.0517, 0.144], ["O", 0.7589, 0.7441, 0.5281], ["O", 0.559, 0.5852, 0.0923], ["O", 0.6625, 0.5675, 0.8238], ["O", 0.4266, 0.2032, 0.8032], ["Y", 0.5951, 0.3939, 0.781], ["O", 0.629, 0.0488, 0.729], ["Y", 0.505, 0.1863, 0.9872], ["Y", 0.9087, 0.8374, 0.6246], ["Y", 0.8307, 0.6195, 0.8748], ["Y", 0.9411, 0.8125, 0.1328], ["O", 0.8255, 0.9091, 0.2725], ["O", 0.0189, 0.8814, 0.9725], ["O", 0.1322, 0.1135, 0.9982], ["O", 0.6043, 0.4931, 0.3191], ["Y", 0.9799, 0.0056, 0.3815], ["O", 0.0522, 0.4513, 0.557], ["O", 0.0054, 0.4227, 0.2859], ["Y", 0.0762, 0.2284, 0.6311], ["Y", 0.9897, 0.0523, 0.8894], ["O", 0.2883, 0.7999, 0.5618]]}, "structure_after_r2scan": {"lattice_angstrom": [[11.922, -0.046, -0.195], [-0.046, 11.493, 0.193], [-0.195, 0.193, 11.316]], "sites_fractional": [["Y", 0.2079, 0.0084, 0.141], ["O", 0.9005, 0.6376, 0.2881], ["O", 0.551, 0.9983, 0.3921], ["Y", 0.7134, 0.9341, 0.8543], ["Zr", 0.9956, 0.5464, 0.4118], ["O", 0.8387, 0.4575, 0.4478], ["O", 0.2624, 0.8406, 0.0898], ["Zr", 0.0719, 0.4088, 0.8852], ["O", 0.4531, 0.3001, 0.1289], ["O", 0.1332, 0.5671, 0.8417], ["O", 0.3231, 0.0307, 0.5698], ["Zr", 0.3332, 0.3808, 0.7227], ["O", 0.4191, 0.5265, 0.4458], ["O", 0.3338, 0.71, 0.9167], ["Y", 0.852, 0.2981, 0.3278], ["Y", 0.4856, 0.1481, 0.6251], ["Zr", 0.188, 0.9207, 0.6532], ["O", 0.7771, 0.8895, 0.0364], ["Y", 0.3922, 0.8829, 0.9588], ["Y", 0.2051, 0.7167, 0.2394], ["O", 0.326, 0.0412, 0.2961], ["Y", 0.1532, 0.7454, 0.932], ["Y", 0.5071, 0.1471, 0.2729], ["O", 0.3597, 0.0658, 0.0145], ["O", 0.1109, 0.0744, 0.7293], ["O", 0.6512, 0.2716, 0.3001], ["O", 0.4289, 0.4355, 0.862], ["Y", 0.249, 0.4455, 0.4389], ["O", 0.8148, 0.9908, 0.5115], ["O", 0.7486, 0.3053, 0.7502], ["O", 0.5311, 0.7694, 0.5359], ["O", 0.0734, 0.6674, 0.1029], ["Y", 0.2615, 0.1674, 0.4223], ["Y", 0.4726, 0.6216, 0.273], ["O", 0.1554, 0.6, 0.3883], ["Zr", 0.388, 0.6606, 0.5591], ["O", 0.48, 0.3519, 0.637], ["O", 0.6755, 0.5184, 0.5932], ["Y", 0.6275, 0.4014, 0.1457], ["Y", 0.2839, 0.3925, 0.135], ["O", 0.5973, 0.0895, 0.1079], ["Y", 0.692, 0.8865, 0.402], ["Y", 0.7428, 0.6097, 0.3885], ["Y", 0.4796, 0.6159, 0.9058], ["Zr", 0.6472, 0.6787, 0.6549], ["O", 0.0816, 0.9004, 0.2459], ["Y", 0.6701, 0.7422, 0.0928], ["O", 0.4438, 0.2275, 0.4343], ["O", 0.3619, 0.7487, 0.354], ["Y", 0.2479, 0.1219, 0.8589], ["Y", 0.3966, 0.9109, 0.4372], ["Y", 0.8174, 0.2972, 0.9351], ["Y", 0.5681, 0.3678, 0.4588], ["O", 0.9158, 0.4622, 0.9452], ["O", 0.8918, 0.1351, 0.2614], ["O", 0.8271, 0.6547, 0.0613], ["O", 0.6363, 0.3285, 0.9579], ["O", 0.81, 0.3744, 0.1438], ["O", 0.6297, 0.7432, 0.28], ["O", 0.9867, 0.6785, 0.5364], ["O", 0.2679, 0.537, 0.6327], ["O", 0.9356, 0.562, 0.7301], ["O", 0.6481, 0.2113, 0.5481], ["O", 0.0884, 0.7796, 0.7337], ["O", 0.1149, 0.3999, 0.0532], ["O", 0.8884, 0.2348, 0.5587], ["O", 0.3122, 0.5623, 0.1951], ["Y", 0.9573, 0.506, 0.1318], ["O", 0.0524, 0.9212, 0.5429], ["O", 0.9729, 0.2903, 0.796], ["Zr", 0.0914, 0.6099, 0.6646], ["Zr", 0.7715, 0.1214, 0.6252], ["O", 0.8578, 0.9986, 0.7463], ["O", 0.7645, 0.7771, 0.7572], ["O", 0.2508, 0.2953, 0.5743], ["O", 0.487, 0.6227, 0.7039], ["O", 0.5647, 0.811, 0.9363], ["O", 0.265, 0.9289, 0.8229], ["O", 0.8365, 0.1136, 0.9689], ["O", 0.2524, 0.3212, 0.3015], ["O", 0.202, 0.3138, 0.8134], ["O", 0.0852, 0.1483, 0.4492], ["Y", 0.8598, 0.4109, 0.6376], ["Y", 0.7747, 0.0517, 0.1396], ["O", 0.7562, 0.7444, 0.5234], ["O", 0.5534, 0.5858, 0.0892], ["O", 0.67, 0.5787, 0.8306], ["O", 0.4092, 0.1992, 0.7956], ["Y", 0.6018, 0.4106, 0.7715], ["O", 0.6263, 0.0535, 0.7282], ["Y", 0.4985, 0.1978, 0.9789], ["Y", 0.9059, 0.8376, 0.623], ["Y", 0.8404, 0.6288, 0.8741], ["Y", 0.9395, 0.8049, 0.1388], ["O", 0.8285, 0.9045, 0.2727], ["O", 0.0115, 0.8696, 0.9674], ["O", 0.1254, 0.1095, 0.9975], ["O", 0.6111, 0.4996, 0.317], ["Y", 0.9777, 0.0052, 0.3774], ["O", 0.0539, 0.4462, 0.5702], ["O", 0.0049, 0.4139, 0.2994], ["Y", 0.0717, 0.2353, 0.6192], ["Y", 0.9869, 0.0418, 0.8868], ["O", 0.2849, 0.7949, 0.5774]]}, "run_times": ["r²SCAN and HSE06 on the channel's crystal in our DFT code (8 atoms): 26 s on 16 vCPUs (Intel Xeon).", "melt, quench and vibrations of the glass with PET-MAD, 6 runs (104 atoms): 812 to 2,100 s each on 4 vCPUs (AMD EPYC, Intel Xeon).", "r²SCAN relaxation of the glass in our DFT code, 6 runs (104 atoms): 89 to 534 s each on 16 vCPUs (AMD EPYC).", "levels of the glass in our DFT code, once with HSE06 and twice with dielectric-dependent PBE0, 6 runs (104 atoms): 220 to 393 s each on 16 vCPUs (AMD EPYC).", "melt and quench of the insulator on the channel with PET-MAD, 10 runs (208 atoms): 430 to 1,037 s each on 16 vCPUs (AMD EPYC, Intel Xeon).", "r²SCAN relaxation of the stack in our DFT code, 10 runs (208 atoms): 125 to 345 s each on 16 vCPUs (Intel Xeon)."]}